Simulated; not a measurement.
{"formula": "Li4SrP2", "space_group": "R-3m", "property": "point defect", "of": {"defect": "Si on P's site"}, "method": {"name": "r²SCAN supercell at one k-point, searched from several starting structures in PBEsol, corrected for its size, and set against HSE06's band edges", "program": "VASP 6.6.1, with our DFT code for the band edges and the permittivity, and pydefect 0.10.1 for the correction", "known_error": "Twenty-four acceptors' levels were 0.26 eV from measured ones on average, and mostly too deep; formation energies were 0.5 eV off for Schottky and Frenkel pairs, nearly all in halides, and a like calculation of neutral oxygen vacancies was 0.8 eV off."}, "notes": ["Charges from +3 to −1 were calculated, in a supercell of 49 atoms whose images lie 10.2 Å apart. There, at one mean-value k-point, away from Γ, VASP relaxed 16 defect structures with PBEsol, and then, with r²SCAN, the best at each charge that the defect held. A relaxation stops, often at its first step in the second functional, once it is predicted to gain under 4 meV more in the first or 8 meV in the second, and that gain is counted. One that runs out of steps may have up to 50 meV left. The size correction (after Kumagai and Oba) uses a static permittivity of 13.2 to 17.6 by axis.", "Each charge's spin was chosen at a k-point that splits degenerate levels, and in PBEsol unless another came close there, so a higher one may be the true one. Only the nearest neighbours are listed, so longer bonds may be left out.", "The remaining notes are on the crystal's structure and ground state.", "The gap in r²SCAN is typically 20 to 30% too narrow, by our tests."], "caution": "Some of these results are doubtful; see the notes after them.", "values": {"stable_charges": null, "transition_levels": null, "formation_energy_with_fermi_level_at_valence_band_top_eV": null, "formation_energy_with_fermi_level_in_mid_gap_eV": null}, "structure": {"cell": {"a": 4.284, "c": 23.526}, "sites": [["Li", "6c", 0, 0, 0.1377], ["Li", "6c", 0, 0, 0.4298], ["Sr", "3a", 0, 0, 0], ["P", "6c", 0, 0, 0.2458]], "relaxed_in": "r²SCAN", "starting_structure": "a calculated one from the Materials Project"}, "ground_state": {"method": "r²SCAN", "program": "our DFT code", "energy_above_hull_meV_per_atom": 0, "magnetic_order": "none"}, "notes_on_the_results": {"notes": ["The band edges are HSE06's, by our DFT code, 1.7 eV apart. Aligned by the mean electrostatic potential, HSE06's valence-band top lies 0.31 eV below r²SCAN's, and its conduction-band bottom 0.04 eV below r²SCAN's, whose gap is 1.38 eV with the supercell's settings. Unless it is said below, a deep level stays put while those edges move, so its depth changes by that edge's shift.", "The defect's levels aren't settled, since at a charge of +3 the whole cell rearranged. Started from the same rearrangement, the perfect supercell gains nothing that matters in PBEsol, so the rearrangement is the defect's own, and reaches too far for this cell.", "The study goes on without counting those runs of the defect, so none of the numbers below is settled. As the Fermi level rises through the gap, the defect's charge goes from +1 to 0, then −1. (+1/0) lies 0.25 eV above the valence-band top and 1.40 eV below the conduction-band bottom. (0/−1) lies 0.78 eV above the valence-band top and 0.87 eV below the conduction-band bottom. A missing state could only deepen the acceptor level.", "At a charge of −1, it has 7 Li at 2.52 to 2.73 Å and 3 Sr at 3.20 Å, where P had 7 Li at 2.48 to 2.74 Å and 3 Sr at 3.22 Å. At a charge of 0, with one unpaired electron and 42% of the atoms' spin on one Si, it has 7 Li at 2.54 to 2.79 Å and 3 Sr at 3.24 Å, where P had 7 Li at 2.48 to 2.74 Å and 3 Sr at 3.22 Å. At a charge of +1, with two unpaired electrons and 45% of the atoms' spin on one Si, it has 7 Li at 2.57 to 2.82 Å and 3 Sr at 3.34 to 3.37 Å, where P had 7 Li at 2.48 to 2.74 Å and 3 Sr at 3.22 Å.", "Formation energy, not settled: 0.84 eV with the Fermi level in mid-gap (0.64 eV at the valence-band top and 0.01 eV at the conduction-band bottom), under the conditions of growth that favour the defect most, with chemical potentials, counted from the elements at 0 K, of −0.65 eV for Si and −2.83 eV for P, in equilibrium with solid LiSrP from the Materials Project, solid Li₁₃Si₄ from the Materials Project and solid LiSr₂Si₃ from the Materials Project.", "At a charge of 0 the defect can capture an electron from the conduction-band bottom, which frees 0.87 eV. Its luminescence isn't settled, since its levels aren't, so these numbers are only for information. The atoms then move, by 1.1 amu^½ Å in mass-weighted distance, and give 0.29 eV to phonons, so the emission peaks at 0.58 eV. Of that relaxation, 0.16 eV is the correction for the cell's size, mostly for the ions' polarisation beyond it. The motion and its forces are only those within the cell. By the forces that set off that motion, the phonons' mean energy is 42 meV, and so the Huang–Rhys factor is 6.9. That makes the band 0.26 eV wide at half its height in the cold, and 0.32 eV at 300 K. The two states' parabolas cross 0.29 eV up, which is the classical barrier to capture without light. Any error in HSE06's gap passes into these energies.", "At a charge of +3 at least one starting structure didn't settle, or rearranged the whole cell, and is left out.", "These further numbers aren't settled. Another state at a charge of +3 isn't counted, since the whole cell rearranged. If it is counted, then by r²SCAN's own states, at +3, +2, +1, 0 and −1, (+3/+1) lies 0.01 eV above the valence-band top."]}, "run_times": {"this_property": ["Our DFT code, r²SCAN single point (7 atoms, 81 k-points): 5 s on 4 vCPUs (AMD EPYC).", "Our DFT code, HSE06 single point with band energies (7 atoms, 196 k-points, bands at 1 k-point): 28 s on 16 vCPUs (Intel Xeon).", "Our DFT code, r²SCAN single point with band energies (7 atoms, 196 k-points, bands at 4 k-points): 3 s on 4 vCPUs (AMD EPYC).", "Our DFT code, r²SCAN DFPT Γ-point phonons, permittivity and Born charges with their ground state (7 atoms, 196 k-points, further k-points of its own for the field's response): 18 s on 16 vCPUs (AMD EPYC).", "pydefect, finite-size charge corrections, 28 runs: 2 to 4 s each on 4 vCPUs (Intel Xeon), summing to 59 s.", "Its runs, timed or not, include those on the perfect crystal, and any on an element, but not those behind its hull of competing phases."]}}